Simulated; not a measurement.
{"formula": "CaMg2Rh2", "space_group": "P4/mbm", "property": "optical response and colour of a metal", "method": {"name": "r²SCAN", "program": "dft", "known_error": "In our tests on 21 metals, its reflectance near 633 nm missed the measured one by 4 percentage points in the median, but by 19 to 28 in copper, TiN and AuAl₂, and in an earlier test by 38 in VN."}, "notes": ["The spectrum is that of independent particles, without local fields or spin–orbit coupling. The free electrons' damping isn't calculated, but taken as 0.1 eV. The transitions between bands are smeared by 0.1 eV, and their lifetimes, which would smooth peaks and dips, are left out.", "A reflectance is a flat surface's at normal incidence, and the colour is that of its mirror reflection in daylight. They and ε are means over polarisations. The film is free-standing and has that mean ε, and the sunlight is AM1.5G. The sphere is far smaller than the wavelength, and a value for a range is a mean over photon energy.", "The lowest plasmon is taken as the first energy at which ε₁ rises through zero with an ε₂ under 2, or under 5 if that zero is sharp. The strongest peak of energy loss can lie far higher."], "structure": {"cell": {"a": 7.573, "c": 3.118}, "sites": [["Ca", "2a", 0, 0, 0], ["Mg", "4h", 0.1386, 0.6386, 0.5], ["Rh", "4g", 0.3457, 0.8457, 0]], "relaxed_in": "r²SCAN", "starting_structure": "a calculated one from the Open Quantum Materials Database"}, "values": {"unscreened_plasma_energy_of_free_electrons_eV": 3.57, "least_unscreened_plasma_energy_over_polarisations_eV": 2.95, "polarisation_of_plasmon_and_onset": "along c", "lowest_plasmon_eV": 6.59, "interband_onset_eV": null, "reflectance_percent": {"450 nm": 50, "550 nm": 52, "633 nm": 50, "650 nm": 51}, "permittivity_at_633_nm": {"ε1": -0.73, "ε2": 15}, "interband_ε2": {"0.5 eV": 46, "0.75 eV": 47, "1 eV": 37, "1.25 eV": 27, "1.5 eV": 19, "2 eV": 15, "3 eV": 10, "5 eV": 5.8}, "plasmonic_quality_−ε1/ε2_at_633_nm": 0.05, "colour_CIELAB": {"L*": 77, "a*": -2, "b*": 2, "C*": 3}, "sunlight_absorbed_by_an_opaque_piece_percent": 44, "daylight_through_a_10_nm_film_percent": 29, "width_of_hyperbolic_range_eV": 0.0, "absorption_of_a_small_sphere_in_water_um2_per_um3": {"400 to 700 nm": 19, "700 to 1350 nm": 7.1}, "mean_interband_ε2_from_800_to_2500_nm": 35}, "ground_state": {"method": "r²SCAN", "program": "dft", "energy_above_hull_meV_per_atom": 41, "magnetic_order": "none"}, "notes_on_the_results": {"notes": ["The free electrons' plasma energy is 3.57 eV (3.0 across c and 4.6 along c). The plasmon is given for light polarised along c, where the crystal conducts best. That polarisation's ε₁ first rises through zero at 1.42 eV, but with an ε₂ of 9.9 that is too damped to count as a plasmon. The lowest zero that is sharp, or has little loss, is the plasmon at 6.59 eV. By axis, the lowest plasmons are: none under 8 eV (a zero at 0.32 eV is too damped) across c and 6.59 eV (a zero at 1.42 eV is too damped) along c.", "Up to 8 eV, the mean ε₂ of the transitions between bands has a local peak of 48 at 0.6 eV. For light polarised along c, the ε₂ of the transitions between bands is already over 1 at 0.3 eV, the lowest energy that is looked at, so no onset is given. A clear window, in which it stays under 1 just above the plasmon, is looked for only where the plasmon lies under 5 eV.", "At 633 nm, by axis, ε is −4.3 + 17i across c and 6.5 + 11i along c. Depending on the polarisation, it reflects 56% across c and 38% along c, a contrast of 18 points.", "The absorption of a small sphere of it in water has no strong, clear peak between 0.5 and 5 eV, but rises to 92 μm² per μm³ by 5 eV. The sphere's plasmon needs ε₁ near −3.5 and a small ε₂.", "From 1.43 eV to 2.59 eV, ε₁ is negative for one polarisation and positive for another, and that is the widest of several such stretches. But to count as hyperbolic it has to be larger in size than ε₂ in both, and no such range is 0.05 eV wide. Within that stretch it comes nearest at 2.36 eV, where ε is −4.6 + 13i across c and 5.8 + 17i along c."]}, "run_times": {"this_property": ["r²SCAN single point with independent-particle optics (10 atoms, 350 k-points, 175-point k-mesh for the optics, 149 bands, k·p interpolation between the k-points): 2.3 min on 4 vCPUs (AMD EPYC)."]}}